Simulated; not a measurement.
{"formula": "SrPd2Pt", "space_group": "R-3m", "property": "relaxed structure and formation energy", "method": {"name": "r²SCAN", "program": "our DFT code", "known_error": "On alloys and other crystals with few anions or none in our tests, it missed measured formation enthalpies by 0.05 eV per atom and volumes by 1.5% on average. Its competing phases and elements may have used any of our builds. Put on one zero, their energies agreed within 0.13 meV per atom in nine of ten, but about one magnetic run in fifty ended in another state."}, "notes": ["A learned potential took the relaxation's first steps, and DFT finished it. No distortion of lower symmetry was looked for, except any that an order of spins or orbitals brings, so the crystal may be unstable against one.", "The values with spin–orbit coupling rest on a further run, with no atom moved. All the others leave it out. In our tests on six compounds, our DFT code and VASP differed by 0.01 eV per atom on average in the coupling's effect on the formation energy.", "The hull is built from a list of measured and predicted phases of these elements, in the same method. Most of those were relaxed by a learned potential and then loosely by DFT, which in a few left the potential's cell as it was.", "In our tests the cohesive energies of 22 transition metals missed by 0.4 eV per atom on average, and a compound carries its elements' errors in proportion.", "The states at the Fermi level are averaged over about 0.1 eV.", "A label such as Sr1 counts that element's sites, in the structure's order.", "The formation energy is relative to fcc Sr (ferromagnetic in r²SCAN, unlike the real metal; the moments lower that metal by about 8 meV per Sr atom), fcc Pd (ferromagnetic in r²SCAN, unlike the real metal; the moments lower that metal by about 10 meV per Pd atom) and fcc Pt.", "Our list of phases has no other structure of this formula, so none was compared."], "structure": {"cell": {"a": 5.501, "c": 26.566}, "sites": [["Sr", "3a", 0, 0, 0], ["Sr", "6c", 0, 0, 0.14], ["Pd", "18h", 0.1661, 0.8339, 0.2507], ["Pt", "3b", 0, 0, 0.5], ["Pt", "6c", 0, 0, 0.3321]], "relaxed_in": "r²SCAN", "before_relaxation": {"source": "a calculated one from the Open Quantum Materials Database", "space_group": "R-3m", "cell": {"a": 5.53, "c": 26.793}, "sites": [["Sr", "3a", 0, 0, 0], ["Sr", "6c", 0, 0, 0.1405], ["Pd", "18h", 0.1662, 0.8338, 0.2505], ["Pt", "3b", 0, 0, 0.5], ["Pt", "6c", 0, 0, 0.3321]]}}, "values": {"formation_energy_eV_per_atom": -0.589, "energy_above_hull_meV_per_atom": 59, "cohesive_energy_eV_per_atom": 4.51, "band_gap_eV": 0.0, "states_at_fermi_level_per_eV_per_atom": 0.76, "unenhanced_sommerfeld_coefficient_mJ_per_K2_per_mol_of_atoms": 1.79, "density_g_per_cm3": 10.64, "volume_Å3_per_atom": 19.34, "magnetic_order": "none", "formation_energy_with_spin_orbit_eV_per_atom": -0.574, "band_gap_with_spin_orbit_eV": 0.0, "states_at_fermi_level_with_spin_orbit_per_eV_per_atom": 0.74, "dimensions_of_bonding": 3, "is_polar": false, "nearest_neighbours_Å": {"Pd–Pt": 2.68, "Sr–Pd": 3.14, "Sr–Pt": 3.18}, "neighbours": {"Sr1": "6 Pt at 3.18 Å, 12 Pd at 3.52 Å and 2 Sr at 3.72 Å", "Sr2": "9 Pd (6 at 3.14 and 3 at 3.34 Å), 3 Pt at 3.25 Å and 4 Sr (3 at 3.48 and 1 at 3.72 Å)", "Pd": "3 Pt (1 at 2.68 and 2 at 2.74 Å), 4 Pd (2 at 2.74 and 2 at 2.76 Å) and 5 Sr (2 at 3.14, 1 at 3.34 and 2 at 3.52 Å) [icosahedron]", "Pt1": "6 Pd at 2.74 Å and 6 Sr at 3.25 Å [icosahedron]", "Pt2": "6 Pd (3 at 2.68 and 3 at 2.74 Å), 3 Sr at 3.18 Å and 3 Pt at 3.18 Å"}, "lowest_mixture_of_other_formulas": [{"formula": "Sr3Pd8Pt", "space_group": "R-3m", "share_of_atoms": 0.667, "formation_energy_eV_per_atom": -0.581, "structure_is_from": "OQMD"}, {"formula": "Sr3Pd2Pt7", "space_group": "R-3m", "share_of_atoms": 0.333, "formation_energy_eV_per_atom": -0.781, "structure_is_from": "OQMD"}], "energy_above_that_mixture_meV_per_atom": 59}, "notes_on_the_results": {"notes": ["No lower state came from starting with parallel or opposed spins."]}, "run_times": {"relaxation_and_ground_state": ["The learned potential PET-MAD, first guess at the structure, which DFT may not use (12 atoms): 10 s on 4 vCPUs (AMD EPYC).", "Our DFT code, r²SCAN single point, 8 runs (12 atoms): from 15 s (196 k-points, light settings) to 57 s (196 k-points, spin-polarised, light settings) on 4 vCPUs (Intel Xeon), summing to 4.1 min.", "Our DFT code, r²SCAN single point, 3 runs (24 atoms, spin-polarised, light settings): from 20 s (98 k-points) to 39 s (100 k-points) on 16 vCPUs, summing to 91 s.", "Our DFT code, r²SCAN relaxation (12 atoms, 196 k-points, 4 steps): 14 s on 16 vCPUs (Intel Xeon).", "Our DFT code, r²SCAN single point with band energies (12 atoms, 196 k-points, bands at 98 k-points): 23 s on 16 vCPUs (Intel Xeon).", "Our DFT code, r²SCAN single point with density of states (12 atoms, 108 k-points, 864-point k-mesh for the density of states): 10 s on 16 vCPUs (Intel Xeon).", "Our DFT code, r²SCAN+SOC single point with density of states (12 atoms, 108 k-points, 864-point k-mesh for the density of states): 54 s on 16 vCPUs (Intel Xeon).", "Together these used 68 vCPU-minutes."]}}